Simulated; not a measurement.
{"film": "amorphous In–Ga–Zn oxide (In:Ga:Zn = 2:3:1)", "defect": "one added H", "method": "Plane-wave PAW DFT in VASP 6.6.1, with the potentials In_d, Ga_d_GW, Zn, O and H, at 450 eV, in a periodic amorphous cell of about 72 metal atoms, made self-consistent at the one k-point (¼, ¼, ¼). Each run begins with a rough one in PBEsol, which in a charged cell gives a BRMIX warning, as it starts from neutral atoms. Every run is a single point at a structure that r²SCAN relaxed in our DFT code, in a cell that a learned potential had quenched. A defect's structure is a minimum from a search about one site. It needn't be the lowest there, nor its charge the stable one. The cell has one defect for about 100 O, and a uniform background cancels any charge. Its O are matched to the perfect film's by the least movement, which also names any vacant site, and a distance from the defect is from the nearest of that site and its H. r²SCAN and LAK are meta-GGAs, and HSE06 is a screened hybrid. A quadrupole coupling, as NMR sees it, is C_Q = eQV_zz/h, where V_zz is the largest principal value in size of the electric field gradient at the nucleus, with the atoms at rest and no spin. η is that tensor's asymmetry, from 0 to 1, and near 1 the sign of C_Q means little. Q is 2.85783 for ²H, −25.58 for ¹⁷O, 772 for ¹¹⁵In, 107 for ⁷¹Ga and 122 for ⁶⁷Zn, in mb (Pyykkö, Mol. Phys. 116, 1328, 2018), the last good to 8%. The cores are frozen, so their polarisation is left out. The atoms described are any H, any hydroxyl's O, the nearest metal to any H on metal and, where electrons are trapped, the nearby metal or pair of metals whose spheres gain most s electrons in r²SCAN. Beside an H, those must also match the metals that hold the electrons in our DFT code. If that leaves no O or no metal, the most changed one is added, which is that within 4 Å whose 1s level the defect moves most, up or down. In, Ga and Zn count as bonded to O within 2.65, 2.35 and 2.5 Å, and to H within 2.45, 2.2 and 2.25, and H to O within 1.3.", "film's_making": "The film is modelled by 8 cubic, periodic and stoichiometric cells of 174 atoms, with no surface and no hydrogen of their own. A learned potential cooled each from a melt, at 10 K/ps from 1,900 to 700 K, at no pressure. r²SCAN relaxed the cells to zero pressure, though a cube keeps a shear stress of about 1 GPa, and aged them: it put a vacancy (neutral, and +2) or a proton at each O, or a hydride beside each metal atom, relaxed, undid that and relaxed again, and kept any form that was over 0.04 eV lower with no O–O or metal–metal bond. A wider search can still find lower ones. A sputtered or ALD film isn't made so, and its structure may differ.", "known_errors": "Against PySCF's r²SCAN with all electrons in 11 small molecules, the gradients at In, Ga and Zn were on average 10 to 12% too small with the usual potentials, and 2 to 4% with semicore ones, which free the next s and p shells. With either they were about 4% too small at O, and 3% too large at H. In four cells of amorphous InGaZnO₄, semicore potentials raised In's by 10%, Ga's by 9% and Zn's by 4%. No value here is corrected for that. In five defects' cells with the usual potentials, a cutoff of 600 eV or four k-points moved an element's in r²SCAN by under 1% on average. No larger cell was tried, and no second code has repeated a film.", "lab_check": "Against seven measured couplings of Zn, Ga and O in crystalline oxides and hydroxides, r²SCAN's median miss was 20%, which misses our bar of 15%, LAK's 20% and HSE06's 18%. r²SCAN's were 20 to 26% too small at three Ga, 43% at the one Zn, and up to 17% too large at three O. With semicore potentials, which we tried afterwards, its median miss was 18%. We found none at In or H, or in a film.", "series": "Quadrupole couplings: added H atoms in amorphous In–Ga–Zn oxide (In:Ga:Zn = 2:3:1)", "cell": {"name": "cell 2, site 117", "atoms_with_no_defect": "In24 Ga36 Zn12 O102", "side_Å": 12.98, "film's_density_g/cm³": 5.81}, "charge": "+1", "hydrogen_is": "a hydroxyl", "atoms_within_4_Å_of_the_defect_or_described_below,_by_their_numbers_in_this_cell,_xyz_in_Å": "H 174: 0.00 0.00 0.00; O 117: -0.95 -0.11 -0.21; O 136: 1.64 -0.75 0.61; Ga 29: -1.18 -1.56 -1.43; O 130: -0.49 0.41 2.37; Ga 45: -2.14 0.09 1.36; O 102: 0.89 1.09 -2.19; Ga 55: 1.85 -1.85 -0.89; Ga 41: 1.06 -0.87 2.42; O 114: 0.47 -1.82 -2.13; In 7: -2.32 1.36 -1.71; O 79: -1.23 2.89 -0.91; O 92: 0.03 -2.40 2.25; Ga 46: 0.53 2.04 2.66; Zn 68: 3.38 0.11 0.84; O 85: -3.40 0.75 0.08; O 152: 2.01 0.98 2.68; O 124: -2.57 -0.67 -2.32; O 96: -1.84 -3.01 -0.62; Ga 28: 2.73 0.91 -2.18; O 107: -2.80 -1.62 1.66; In 20: 0.66 3.16 -1.80; O 169: 3.17 -0.87 -1.72; O 98: -0.11 3.50 1.77; O 141: 3.65 1.45 -0.57", "nuclei": [{"nucleus": "²H of atom 174", "is": "a hydroxyl's H", "neighbours_(and_how_many_O_each_metal_has)": "nearest O at 0.983 and 1.90 Å; its O has Ga at 1.91 Å (4 O), Ga at 1.98 Å (5 O), In at 2.50 Å (6 O)", "C_Q_MHz": {"r²SCAN": 0.237, "LAK": 0.236, "HSE06": 0.238}, "η": {"r²SCAN": 0.09, "LAK": 0.09, "HSE06": 0.09}}, {"nucleus": "¹⁷O of atom 117", "is": "a hydroxyl's O", "neighbours_(and_how_many_O_each_metal_has)": "Ga at 1.91 Å (4 O), Ga at 1.98 Å (5 O), In at 2.50 Å (6 O); H at 0.983 Å", "from_the_defect_Å": 0.98, "in_the_perfect_film": "Ga at 1.84 Å (4 O), Ga at 1.84 Å (5 O), In at 2.21 Å (6 O)", "moved_from_there_Å": 0.2, "in_the_perfect_film_in_r²SCAN": {"C_Q_MHz": 4.7, "η": 0.71}, "C_Q_MHz": {"r²SCAN": -5.07, "LAK": -5.28, "HSE06": -5.11}, "η": {"r²SCAN": 0.94, "LAK": 0.84, "HSE06": 0.97}}, {"nucleus": "⁷¹Ga of atom 29", "is": "the most changed metal within 4 Å", "neighbours": "O at 1.79, 1.80, 1.87 and 1.91 Å; nearest metal Zn at 2.93 Å", "from_the_defect_Å": 2.42, "in_the_perfect_film": "O at 1.81, 1.82, 1.84 and 1.90 Å; nearest metal In at 2.97 Å", "moved_from_there_Å": 0.17, "in_the_perfect_film_in_r²SCAN": {"C_Q_MHz": 19.5, "η": 0.25}, "C_Q_MHz": {"r²SCAN": 25.5, "LAK": 25.7, "HSE06": 26.3}, "η": {"r²SCAN": 0.36, "LAK": 0.36, "HSE06": 0.37}}], "other_atoms_within_4_Å": {"columns": "the atom (and its neighbours), its distance from the defect in Å, C_Q in MHz in the perfect film in r²SCAN, the same here in r²SCAN, LAK and HSE06, and η here in r²SCAN", "rows": ["O 136 (Ga2Zn) 1.90 5.08 -3.79 -3.57 -3.97 0.88", "O 130 (InGa3) 2.46 2.14 2.38 2.33 2.37 0.64", "Ga 45 (5 O) 2.54 -22.7 6.1 6.2 6.4 0.78", "O 102 (InGaZn) 2.60 4.72 4.30 4.10 4.39 0.41", "Ga 55 (4 O) 2.77 11.0 10.3 10.2 10.6 0.70", "Ga 41 (5 O) 2.78 7.9 13.4 13.6 13.9 0.56", "O 114 (Ga2Zn) 2.83 6.43 6.39 6.01 6.58 0.23", "In 7 (6 O) 3.18 219 -175 -176 -185 0.55", "O 79 (In2Ga) 3.27 5.56 5.37 4.97 5.59 0.26", "O 92 (InGa2) 3.28 5.09 5.06 4.70 5.30 0.45", "Ga 46 (4 O) 3.40 -26.3 -27.1 -27.2 -28.5 0.69", "Zn 68 (5 O) 3.48 27.6 25.0 25.4 25.3 0.60", "O 85 (InGa2, was InGa2Zn) 3.48 3.01 -3.62 -3.45 -3.78 0.75", "O 152 (InGa2Zn) 3.49 -3.66 -3.71 -3.50 3.87 0.98", "O 124 (InGaZn2) 3.52 2.88 3.16 3.02 3.29 0.89", "O 96 (InGa2) 3.58 6.44 6.37 6.00 6.55 0.25", "Ga 28 (5 O, was 4 O) 3.61 -24.6 -23.4 -23.7 -24.4 0.67", "O 107 (In2GaZn) 3.64 3.17 3.21 2.95 3.43 0.44", "In 20 (5 O) 3.70 -124 -105 -102 -110 0.69", "O 169 (InGa2) 3.71 5.35 5.27 5.00 5.43 0.45", "O 98 (InGa2) 3.92 4.96 4.85 4.56 5.01 0.83", "O 141 (Ga2Zn) 3.97 4.20 3.84 3.51 4.02 0.47"]}, "run_times": ["r²SCAN ground state, with core levels and field gradients, in VASP, 2 runs (174 to 175 atoms): 697 to 704 s each on 16 vCPUs (AMD EPYC).", "LAK ground state, with core levels and field gradients, in VASP (175 atoms): 704 s on 16 vCPUs (Intel Xeon).", "HSE06 ground state, with core levels and field gradients, in VASP (175 atoms): 2,279 s on 16 vCPUs (Intel Xeon)."]}